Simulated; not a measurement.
{"series": "A free film of polar orthorhombic (Pca2₁) Hf0.5Zr0.5O2 with (001) faces, 6 layers of cations thick, at its crystal's own lattice, with n × (OH⁻ added on the polarisation's positive face and H⁺ added on its negative one) in the cell", "what_changes": "the number n", "about": "These values are gathered from the members' own records, and the series may have further members that aren't given here. A pair of members is compared in the methods that have both. The methods disagree on it if two put it in opposite orders, each by more than any stated margin, and it's otherwise too close to tell if one is within that margin. Signs are counted likewise. A percentage is null where the mean size is within the margin. Agreement between methods doesn't show that they're right.", "quantities": [{"quantity": "the film's energy over the compound's usual crystal, against free H2O at 0 K, in meV per cation", "methods_and_checks": ["Single points, in VASP unless another code is named, on r²SCAN+rVV10 structures that the learned potential PET-MAD searched, at 0 K with static nuclei. One-shot HSE06 is HSE06's energy and levels on r²SCAN+rVV10's orbitals, without self-consistency. It hasn't been checked against measurements. A search with twice the effort, from another seed, found a lower form, by over 0.02 J/m², in 3 of 34 films with an ending or moved ions that keep their phase. The largest gain was 0.09 J/m², or 8% of their mean surface energy. The records give the forms so found, but a film with no such start may have missed as much."], "members": [{"member": "n = 1", "r²SCAN+rVV10": 444.2, "r²SCAN": 407.5, "PBEsol": 384.2, "LDA": 401.0, "one-shot HSE06": 400.6, "HSE06": 399.9}, {"member": "n = 2", "note": "It has left its phase, as it was cut, and its middle fits the monoclinic (P2₁/c) crystal.", "r²SCAN+rVV10": 164.8, "r²SCAN": 127.0, "PBEsol": 114.3, "LDA": 102.1, "one-shot HSE06": 126.1, "HSE06": 124.8}], "agreement": {"margin": 3.0, "all methods": {"on_each_member's_sign": {"agree": 2, "disagree": 0}, "on_each_pair's_order": {"agree": 1, "disagree": 0}}, "r²SCAN against r²SCAN+rVV10": {"on_each_member's_sign": {"agree": 2, "disagree": 0}, "on_each_pair's_order": {"agree": 1, "disagree": 0}, "mean_difference": -37.2, "mean_absolute_difference_as_percent_of_the_mean_size": 12.2, "mean_absolute_difference_in_changes_between_members_as_percent_of_their_mean_size": 0.4}, "PBEsol against r²SCAN+rVV10": {"on_each_member's_sign": {"agree": 2, "disagree": 0}, "on_each_pair's_order": {"agree": 1, "disagree": 0}, "mean_difference": -55.3, "mean_absolute_difference_as_percent_of_the_mean_size": 18.1, "mean_absolute_difference_in_changes_between_members_as_percent_of_their_mean_size": 3.4}, "LDA against r²SCAN+rVV10": {"on_each_member's_sign": {"agree": 2, "disagree": 0}, "on_each_pair's_order": {"agree": 1, "disagree": 0}, "mean_difference": -53.0, "mean_absolute_difference_as_percent_of_the_mean_size": 17.4, "mean_absolute_difference_in_changes_between_members_as_percent_of_their_mean_size": 7.0}, "one-shot HSE06 against r²SCAN+rVV10": {"on_each_member's_sign": {"agree": 2, "disagree": 0}, "on_each_pair's_order": {"agree": 1, "disagree": 0}, "mean_difference": -41.1, "mean_absolute_difference_as_percent_of_the_mean_size": 13.5, "mean_absolute_difference_in_changes_between_members_as_percent_of_their_mean_size": 1.8}, "HSE06 against r²SCAN+rVV10": {"on_each_member's_sign": {"agree": 2, "disagree": 0}, "on_each_pair's_order": {"agree": 1, "disagree": 0}, "mean_difference": -42.2, "mean_absolute_difference_as_percent_of_the_mean_size": 13.8, "mean_absolute_difference_in_changes_between_members_as_percent_of_their_mean_size": 1.5}}}, {"quantity": "the film's gap, in eV", "methods_and_checks": ["Single points, in VASP unless another code is named, on r²SCAN+rVV10 structures that the learned potential PET-MAD searched, at 0 K with static nuclei. One-shot HSE06 is HSE06's energy and levels on r²SCAN+rVV10's orbitals, without self-consistency. The crystals' ionisation energies in HSE06, one-shot or self-consistent, against 9 from photoemission on oxides and GaN: 7% off on average (our mark is 10%), and 3 are too large in size; the changes between them are 71% off (mark 50%), and 24 of 27 go the right way. This missed our marks. A search with twice the effort, from another seed, found a lower form, by over 0.02 J/m², in 3 of 34 films with an ending or moved ions that keep their phase. The largest gain was 0.09 J/m², or 8% of their mean surface energy. The records give the forms so found, but a film with no such start may have missed as much. With hydrogen on the faces, the levels depend on which of several nearly tied arrangements is lowest. In 33 of our first 94 watered films with several forms, those within 0.1 eV of each other differed by over 0.5 eV in the vacuum's step, and by up to 1.9 eV, or 30% of an ionisation energy. One-shot gaps are wider than self-consistent ones by 10% in TiO2, 32% in CeO2, and within 5% of them in our other compounds that had both."], "members": [{"member": "n = 1", "r²SCAN+rVV10": 3.79, "one-shot HSE06": 5.06, "HSE06": 5.03}, {"member": "n = 2", "note": "It has left its phase, as it was cut, and its middle fits the monoclinic (P2₁/c) crystal.", "r²SCAN+rVV10": 4.44, "one-shot HSE06": 5.65, "HSE06": 5.55}], "agreement": {"margin": 0.05, "all methods": {"on_each_member's_sign": {"agree": 2, "disagree": 0}, "on_each_pair's_order": {"agree": 1, "disagree": 0}}, "one-shot HSE06 against r²SCAN+rVV10": {"on_each_member's_sign": {"agree": 2, "disagree": 0}, "on_each_pair's_order": {"agree": 1, "disagree": 0}, "mean_difference": 1.24, "mean_absolute_difference_as_percent_of_the_mean_size": 30.1, "mean_absolute_difference_in_changes_between_members_as_percent_of_their_mean_size": 9.2}, "HSE06 against r²SCAN+rVV10": {"on_each_member's_sign": {"agree": 2, "disagree": 0}, "on_each_pair's_order": {"agree": 1, "disagree": 0}, "mean_difference": 1.17, "mean_absolute_difference_as_percent_of_the_mean_size": 28.6, "mean_absolute_difference_in_changes_between_members_as_percent_of_their_mean_size": 20.0}}}, {"quantity": "the vacuum's level beside the polarisation's negative face, over that beside its positive one, in eV", "methods_and_checks": ["Single points, in VASP unless another code is named, on r²SCAN+rVV10 structures that the learned potential PET-MAD searched, at 0 K with static nuclei. One-shot HSE06 is HSE06's energy and levels on r²SCAN+rVV10's orbitals, without self-consistency. It hasn't been checked against measurements. A search with twice the effort, from another seed, found a lower form, by over 0.02 J/m², in 3 of 34 films with an ending or moved ions that keep their phase. The largest gain was 0.09 J/m², or 8% of their mean surface energy. The records give the forms so found, but a film with no such start may have missed as much. With hydrogen on the faces, the levels depend on which of several nearly tied arrangements is lowest. In 33 of our first 94 watered films with several forms, those within 0.1 eV of each other differed by over 0.5 eV in the vacuum's step, and by up to 1.9 eV, or 30% of an ionisation energy."], "members": [{"member": "n = 1", "r²SCAN+rVV10": -0.12, "r²SCAN": -0.13, "PBEsol": -0.15, "LDA": -0.15}, {"member": "n = 2", "note": "It has left its phase, as it was cut, and its middle fits the monoclinic (P2₁/c) crystal.", "r²SCAN+rVV10": 0.0, "r²SCAN": 0.0, "PBEsol": 0.0, "LDA": 0.0}], "agreement": {"margin": 0.05, "all methods": {"on_each_member's_sign": {"agree": 1, "disagree": 0, "too_close_to_tell": 1}, "on_each_pair's_order": {"agree": 1, "disagree": 0}}, "r²SCAN against r²SCAN+rVV10": {"on_each_member's_sign": {"agree": 1, "disagree": 0, "too_close_to_tell": 1}, "on_each_pair's_order": {"agree": 1, "disagree": 0}, "mean_difference": -0.005, "mean_absolute_difference_as_percent_of_the_mean_size": 8.3, "mean_absolute_difference_in_changes_between_members_as_percent_of_their_mean_size": 8.3}, "PBEsol against r²SCAN+rVV10": {"on_each_member's_sign": {"agree": 1, "disagree": 0, "too_close_to_tell": 1}, "on_each_pair's_order": {"agree": 1, "disagree": 0}, "mean_difference": -0.015, "mean_absolute_difference_as_percent_of_the_mean_size": 25.0, "mean_absolute_difference_in_changes_between_members_as_percent_of_their_mean_size": 25.0}, "LDA against r²SCAN+rVV10": {"on_each_member's_sign": {"agree": 1, "disagree": 0, "too_close_to_tell": 1}, "on_each_pair's_order": {"agree": 1, "disagree": 0}, "mean_difference": -0.015, "mean_absolute_difference_as_percent_of_the_mean_size": 25.0, "mean_absolute_difference_in_changes_between_members_as_percent_of_their_mean_size": 25.0}}}]}